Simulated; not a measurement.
{"formula": "CaAu12In6", "space_group": "R-3", "property": "electric field gradients and quadrupole couplings", "method": {"name": "r²SCAN", "program": "dft", "known_error": "These runs use's own PAW data, which differ from the ground state's."}, "notes": ["The gradients are for atoms at rest. Vzz is the tensor's principal value of largest size. A coupling is the size of eQVzz/h, for the isotope's tabulated quadrupole moment Q (Stone, IAEA, INDC(NDS)-0833, 2021). A site's number counts its element's sites in the structure's order.", "Spin–orbit coupling is left out, which can move the gradients at and beside Au and In. In our tests it moved some heavy elements' by next to nothing, and Bi's in Bi₂Se₃ by over half."], "caution": "Some of these results are doubtful; see the notes after them.", "values": {"sites": {"Ca": {"Vzz_1e21_V_per_m2": 3.62, "asymmetry": 0.0, "isotope": "43Ca", "quadrupole_coupling_size_MHz": 3.57, "highest_NQR_line_MHz": 0.765}, "Au1": {"Vzz_1e21_V_per_m2": 11.0, "asymmetry": 0.09, "Vzz_axis": "at 80° to its shortest bond (to In)", "isotope": "197Au", "quadrupole_coupling_size_MHz": 145, "highest_NQR_line_MHz": 72.7}, "Au2": {"Vzz_1e21_V_per_m2": 9.95, "asymmetry": 0.78, "Vzz_axis": "at 68° to its shortest bond (to In)", "isotope": "197Au", "quadrupole_coupling_size_MHz": 132, "highest_NQR_line_MHz": 72.1}, "In": {"Vzz_1e21_V_per_m2": -12.7, "asymmetry": 0.93, "isotope": "115In", "quadrupole_coupling_size_MHz": 238, "highest_NQR_line_MHz": 36.7}}}, "structure": {"cell": {"a": 12.588, "c": 8.496}, "sites": [["Ca", "3a", 0, 0, 0], ["Au", "18f", 0.0074, 0.1438, 0.3651], ["Au", "18f", 0.0675, 0.4882, 0.7229], ["In", "18f", -0.0049, 0.7535, 0.2666]], "relaxed_in": "r²SCAN", "starting_structure": "a calculated one from the Alexandria database"}, "ground_state": {"method": "r²SCAN", "program": "dft", "energy_above_hull_meV_per_atom": 58, "magnetic_order": "none"}, "notes_on_the_results": {"notes": ["By Löwdin's projections in the DFT code, Au1's d orbitals hold 9.73 electrons, and dxy + dx²−y² − (dxz + dyz)/2 − dz² is −0.02, with z along the axis of Vzz; Au2's d orbitals hold 9.68 electrons, and dxy + dx²−y² − (dxz + dyz)/2 − dz² is −0.03, with z along the axis of Vzz. These counts move charge from anions to cations, so they compare only between sites with like neighbours, and to about 0.03 electron. A positive imbalance makes Vzz more positive, but uneven p orbitals, which aren't counted, often outweigh it.", "The gradient at Au1 and Au2 is less sure than the known error says. Those of linear gold(I) were 11 to 38% too small, and those of square-planar gold(III) up to 1.9 mm/s off, most of all where the measured one is near zero.", "At Ca and In, a coarser mesh of k-points may change the gradient by up to a quarter, or by 0.04 × 10²¹ V/m² where it is small.", "Where the asymmetry is near 1, Vzz's sign and axis say little."]}, "run_times": {"this_property": ["r²SCAN single point with electric field gradients (19 atoms, 8×8×8 k-mesh): 74 s on 16 vCPUs (Intel Xeon).", "r²SCAN single point with electric field gradients on a coarser k-mesh as a check (19 atoms, 224 k-points): 54 s on 4 vCPUs (Intel Xeon).", "r²SCAN single point (19 atoms, 224 k-points): 49 s on 16 vCPUs (Intel Xeon).", "Together these used 36 vCPU-minutes."]}}